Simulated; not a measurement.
{"formula": "Ag5Au12Al2", "space_group": "Immm", "property": "Mössbauer parameters", "of": {"nucleus": "197Au"}, "method": {"name": "r²SCAN", "program": "dft", "known_error": "Those of linear gold(I) were 11 to 38% too small, and those of square-planar gold(III) up to 1.9 mm/s off, most of all where the measured one is near zero."}, "notes": ["Spin–orbit coupling is left out, which can move the gradients at and beside Au. In our tests it moved some heavy elements' by next to nothing, and Bi's in Bi₂Se₃ by over half."], "caution": "Some of these results are doubtful; see the notes after them.", "values": {"sites": {"Au1": {"isomer_shift_mm_per_s": null, "quadrupole_splitting_mm_per_s": 0.71, "Vzz_1e21_V_per_m2": 6.09, "asymmetry": 0.77, "Vzz_axis": "along c"}, "Au2": {"isomer_shift_mm_per_s": null, "quadrupole_splitting_mm_per_s": 0.32, "Vzz_1e21_V_per_m2": 3.01, "asymmetry": 0.07, "Vzz_axis": "along b"}, "Au3": {"isomer_shift_mm_per_s": null, "quadrupole_splitting_mm_per_s": 0.26, "Vzz_1e21_V_per_m2": 2.35, "asymmetry": 0.61, "Vzz_axis": "at 51° to its shortest bond (to Au)"}, "Au4": {"isomer_shift_mm_per_s": null, "quadrupole_splitting_mm_per_s": 0.81, "Vzz_1e21_V_per_m2": 7.56, "asymmetry": 0.3, "Vzz_axis": "at 61° to its shortest bond (to Al)"}}}, "structure": {"cell": {"a": 4.218, "b": 8.388, "c": 18.737}, "sites": [["Ag", "2a", 0, 0, 0], ["Ag", "4i", 0, 0, 0.1953], ["Ag", "4j", 0.5, 0, 0.2998], ["Au", "4i", 0, 0, 0.4171], ["Au", "4j", 0.5, 0, 0.095], ["Au", "8l", 0, 0.2444, 0.303], ["Au", "8l", 0, 0.2696, 0.0875], ["Al", "4h", 0, 0.253, 0.5]], "relaxed_in": "r²SCAN", "starting_structure": "a calculated one from the Alexandria database"}, "ground_state": {"method": "r²SCAN", "program": "dft", "energy_above_hull_meV_per_atom": 16, "magnetic_order": "none"}, "notes_on_the_results": {"notes": ["The parameters are for atoms at rest. Velocities are for the γ ray of 77.3 keV. The splitting has the sign of eQVzz, for the ground level's tabulated quadrupole moment Q of +547 mb (Stone, IAEA, INDC(NDS)-0833, 2021). A site's number counts its element's sites in the structure's order.", "At Au1 the isomer shift comes out as +1.57 mm/s.", "At Au1, a coarser mesh of k-points changes the quadrupole splitting by 0.05 mm/s.", "At Au2 the isomer shift comes out as +1.49 mm/s.", "At Au2, a coarser mesh of k-points changes the quadrupole splitting by 0.03 mm/s.", "At Au3 the isomer shift comes out as +0.39 mm/s.", "At Au3, a coarser mesh of k-points changes the quadrupole splitting by 0.04 mm/s.", "At Au4 the isomer shift comes out as +1.41 mm/s.", "By Löwdin's projections in the DFT code, Au1's d orbitals hold 9.71 electrons, and dxy + dx²−y² − (dxz + dyz)/2 − dz² is −0.01, with z along the axis of Vzz; Au2's d orbitals hold 9.74 electrons, and dxy + dx²−y² − (dxz + dyz)/2 − dz² is +0.03, with z along the axis of Vzz; Au4's d orbitals hold 9.72 electrons, and dxy + dx²−y² − (dxz + dyz)/2 − dz² is −0.03, with z along the axis of Vzz. These counts move charge from anions to cations, so they compare only between sites with like neighbours, and to about 0.03 electron. A positive imbalance makes Vzz more positive, but uneven p orbitals, which aren't counted, often outweigh it.", "The isomer shift is against a source in Pt, from the density at the nucleus by a straight line that is fitted to the measured shifts of 12 sites. It misses those by nearly a fifth of their range, so the shift isn't given as a value."]}, "run_times": {"this_property": ["r²SCAN single point with electric field gradients (19 atoms, 648 k-points): 48 s on 16 vCPUs (Intel Xeon).", "r²SCAN single point with electric field gradients on a coarser k-mesh as a check (19 atoms, 288 k-points): 3.4 min on 4 vCPUs (Intel Xeon).", "r²SCAN single point (19 atoms, 288 k-points): 35 s on 16 vCPUs (Intel Xeon).", "Together these used 36 vCPU-minutes."]}}